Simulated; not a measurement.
{"formula": "Li2CaNpBr8", "space_group": "P-1", "property": "magnetic ground state among collinear orders", "method": {"name": "r²SCAN+rVV10", "program": "dft", "known_error": "On compounds of Ce, Yb and the actinides in our tests, it told rightly whether a magnet has a net moment or is an antiferromagnet in 29 of 41, and gave moments to 30 of 43 that have no magnetic order."}, "notes": ["The moments are spins alone, and a site's is that within a sphere whose radius is about 0.4 of its atom's shortest bond.", "A label such as Br3 counts that element's sites, in the structure's order.", "The values with spin–orbit coupling rest on a further run, with no atom moved and the spins started along c. All the others leave it out. A small change in an actinide's spin doesn't show that the coupling matters little.", "A partly filled 5f shell has several states in r²SCAN, and a calculation can end in one that is up to 0.1 eV per atom above the lowest, with another gap and another ranking of the magnetic orders.", "The moments on neptunium are the spins alone, without the orbital moment, which opposes the spin and is usually as large or larger. The real moments on neptunium, and their order, may be quite different, or they may vanish.", "r²SCAN puts the filled 5f levels of neptunium too high and the empty ones too low, so the real gap may be much wider than r²SCAN's, as it was by 1.5 to 2 eV in our tests of three dioxides."], "caution": "Some of these results are doubtful; see the notes after them.", "values": {"magnetic_order": "ferromagnetic", "kind_of_order_is_decided_in_this_method": false, "net_moment_μB_per_formula_unit": 3.0, "magnetisation_T": 0.095, "site_moments_μB": {"Np": 2.96, "Br3": -0.04}, "with_spin_orbit": {"sizes_of_spin_moments_μB": {"Np": 2.81}, "net_spin_moment_μB_per_formula_unit": 2.88}, "without_it_on_the_same_k_points": {"sizes_of_spin_moments_μB": {"Np": 2.97}, "net_spin_moment_μB_per_formula_unit": 3.0}, "list_of_orders": [{"order": "spins opposed in all of the Np–Np pairs at 6.78 Å, none at 6.85 Å and all at 8.48 Å", "energy_meV_per_magnetic_atom": -0.5}, {"order": "spins opposed in all of the Np–Np pairs at 6.78 Å, none at 6.85 Å and none at 8.48 Å", "energy_meV_per_magnetic_atom": -0.4}, {"order": "spins opposed in all of the Np–Np pairs at 6.78 Å, all at 6.85 Å and all at 8.48 Å", "energy_meV_per_magnetic_atom": -0.1}, {"order": "spins opposed in none of the Np–Np pairs at 6.78 Å, none at 6.85 Å and all at 8.48 Å", "energy_meV_per_magnetic_atom": 0.0}, {"order": "parallel spins", "energy_meV_per_magnetic_atom": 0}]}, "structure": {"cell": {"a": 6.785, "b": 6.851, "c": 8.479, "alpha": 72.98, "beta": 89.7, "gamma": 77.85}, "sites": [["Li", "2i", 0.4553, 0.3526, 0.1746], ["Ca", "1a", 0, 0, 0], ["Np", "1b", 0, 0, 0.5], ["Br", "2i", 0.099, 0.2607, 0.1978], ["Br", "2i", 0.1225, 0.2325, 0.682], ["Br", "2i", 0.3779, 0.7518, 0.539], ["Br", "2i", 0.394, 0.7427, 0.0669]], "relaxed_in": "r²SCAN+rVV10", "starting_structure": "a calculated one from the Alexandria database"}, "ground_state": {"method": "r²SCAN+rVV10", "program": "dft", "energy_above_hull_meV_per_atom": 42}, "notes_on_the_results": {"notes": ["By their coarse meshes of k-points, the list's energies can be several meV off.", "The lowest orders that were compared lie within 1 meV per magnetic atom of each other, so in this method the crystal would order only below about 10 K, if at all, unless other pairs of spins couple more strongly.", "The magnetic order is undecided, since the lowest states are too close to rank with confidence. One of them has opposed spins and no net moment, and the values are for another.", "No state is clearly lower than this one, of those found from nine collinear starts. The list's distances and energies, per Np, are from rougher runs with fewer k-points, on the structure relaxed from parallel spins. With the full k-points, and relaxed only where that promised a gain, the best other state lies 0.1 meV per Np lower. That is so slight that parallel spins are shown by convention. The gap depends on the order: in r²SCAN+rVV10 and on the same k-points, another state, with opposed spins and no net moment, has a gap that is 0.08 eV wider. The list leaves out further states, from 0.0 up."]}}